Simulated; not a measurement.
{"formula": "C6H6O4", "space_group": "P2_1/m", "property": "effective masses", "method": {"name": "r²SCAN+rVV10 without spin–orbit coupling or phonons, as the bare bands' conductivity masses, averaged over each edge's carriers at 300 K", "program": "The DFT code and BoltzTraP2 26.3.1", "known_error": "We have no test on crystals of molecules or on bands as narrow as its electrons', whose masses depend strongly on the functional, and whose real carriers often hop as small polarons."}, "notes": ["A carrier's mass is the harmonic mean over directions.", "The distance to the next band is the least at one k-point, among the states within 0.1 eV of the edge.", "Coordinates of k are in the reciprocal axes of the conventional cell.", "The remaining notes are on the crystal's structure and ground state.", "In a crystal of molecules, the gap in r²SCAN+rVV10 was typically 35 to 45% narrower than by G₀W₀ in our tests."], "caution": "Some of these results are doubtful; see the notes after them.", "structure": {"cell": {"a": 6.326, "b": 5.975, "c": 7.511, "beta": 91.73}, "sites": [["C", "2e", 0.0693, 0.25, 0.1972], ["C", "2e", 0.6952, 0.25, 0.4648], ["C", "2e", 0.7681, 0.25, 0.009], ["C", "2e", 0.835, 0.25, 0.1996], ["C", "4f", 0.2646, 0.5696, 0.6762], ["H", "2e", 0.5394, 0.25, 0.5219], ["H", "2e", 0.815, 0.25, 0.5721], ["H", "4f", 0.1588, 0.0673, 0.6392], ["H", "4f", 0.4088, 0.5055, 0.7406], ["O", "2e", 0.1346, 0.25, 0.023], ["O", "2e", 0.2019, 0.25, 0.3143], ["O", "2e", 0.5982, 0.25, 0.9356], ["O", "2e", 0.9455, 0.25, 0.9046]], "relaxed_in": "r²SCAN+rVV10", "starting_structure": "a measured one from the Crystallography Open Database"}, "values": {"electron_mass_mₑ": 5.3, "electron_masses_by_direction_mₑ": {"along a": 2.4, "along b": 8.2, "along c": 43}, "electron_density_of_states_mass_mₑ": 6.4, "effective_density_of_conduction_states_at_300_K_per_cm3": 4e+20, "conduction_bottom_at": "zone-boundary point k = (0.5, 0, −0.5)", "distance_to_the_next_conduction_band_eV": 0.02, "hole_mass_mₑ": 2.4, "hole_masses_by_direction_mₑ": {"at 22° from the normal to the bc plane": 1.4, "at 22° from c": 2.1, "along b": 16}, "hole_density_of_states_mass_mₑ": 3.6, "effective_density_of_valence_states_at_300_K_per_cm3": 1.7e+20, "valence_top_at": "zone-boundary point k = (0.5, 0, 0)", "distance_to_the_next_valence_band_eV": 0.0}, "ground_state": {"method": "r²SCAN+rVV10", "program": "dft", "energy_above_hull_meV_per_atom": 415, "magnetic_order": "none"}, "notes_on_the_results": {"notes": ["HSE06 puts the conduction bottom at zone-boundary point k = (0.5, 0, 0), so the electrons' masses may differ from these.", "The remaining notes are on the crystal's structure and ground state.", "Its volume ends 6% smaller than in the measured structure from which it began. The calculation leaves out thermal and zero-point expansion.", "Another structure of this formula, a measured one (COD 1515926) in space group P2_1, made of separate C₆H₆O₄ molecules whose atoms are bonded differently, lies 147 meV per atom below the crystal."]}, "run_times": {"this_property": ["r²SCAN+rVV10 single point with band energies, 5 runs (32 atoms, 36 k-points): from 11 s (bands at 63 k-points) to 31 s (bands at 320 k-points) on 16 vCPUs, summing to 1.9 min.", "BoltzTraP2, band interpolation and Boltzmann transport (32 atoms, 6 bands, 482 irreducible k-points): 6 s on 4 vCPUs (Intel Xeon).", "Together these used 31 vCPU-minutes."]}}